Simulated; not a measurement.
{"formula": "Sr2LaSe3", "space_group": "P-3m1", "property": "Bader charges", "method": {"name": "r²SCAN+rVV10, with Bader's analysis of the density", "program": "our DFT code", "known_error": "In our tests on over 100 crystals, our DFT code's and VASP's mean charges of an element differed by 0.01 e in the median, and by about 0.3 e at most, in perchlorates, where our DFT code's match a calculation with all the electrons."}, "notes": ["A Bader charge is not an oxidation state: in a salt it's usually smaller, and in an alloy it also counts how the atoms share the space.", "Our own script averages the atoms' charges, and gives any maximum of the density on a bond between two like atoms of a non-metal or metalloid to those atoms.", "Electrons between the atoms, as in an electride, count as an atom's unless the density has a maximum there."], "structure": {"cell": {"a": 4.342, "c": 10.802}, "sites": [["Sr", "2d", "1/3", "2/3", 0.3329], ["La", "1a", 0, 0, 0], ["Se", "1b", 0, 0, 0.5], ["Se", "2d", "1/3", "2/3", 0.8361]], "relaxed_in": "r²SCAN+rVV10", "starting_structure": "a calculated one from the Open Quantum Materials Database"}, "values": {"mean_charges_e": {"Sr": 1.46, "La": 1.62, "Se": -1.52}, "mean_basin_volumes_Å3": {"Sr": 19.3, "La": 23.9, "Se": 38.0}}, "ground_state": {"method": "r²SCAN+rVV10", "program": "our DFT code", "energy_above_hull_meV_per_atom": 34, "magnetic_order": "none"}, "run_times": {"this_property": ["Our DFT code, r²SCAN+rVV10 single point with Bader charges (6 atoms, 576 k-points): 19 s on 4 vCPUs (AMD EPYC)."]}}